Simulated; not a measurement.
{"formula": "RbI4Br", "space_group": "P-1", "property": "relaxed structure and formation energy", "method": {"name": "r²SCAN+rVV10", "program": "dft"}, "notes": ["The values with spin–orbit coupling rest on a further run, with no atom moved. All the others leave it out.", "The hull is built from a list of measured and predicted phases of these elements, in the same method. Most of those were relaxed by a learned potential and then loosely by DFT, which in a few left the potential's cell as it was.", "A label such as I1 counts that element's sites, in the structure's order.", "The formation energy is relative to bcc Rb, solid I₂ and solid Br₂.", "The gap of a halide in r²SCAN+rVV10 is typically 25 to 35% too narrow, by our tests.", "With spin–orbit coupling a gap in r²SCAN+rVV10 is usually too narrow, so it needn't be nearer the real one than the gap without."], "caution": "Some of these results are doubtful; see the notes after them.", "values": {"formation_energy_eV_per_atom": -0.606, "energy_above_hull_meV_per_atom": 67, "cohesive_energy_eV_per_atom": 1.96, "band_gap_eV": 1.72, "gap_is_direct": false, "least_direct_gap_eV": 1.84, "density_g_per_cm3": 4.1, "volume_Å3_per_atom": 45.47, "magnetic_order": "none", "formation_energy_with_spin_orbit_eV_per_atom": -0.598, "band_gap_with_spin_orbit_eV": 1.55, "least_direct_gap_with_spin_orbit_eV": 1.66, "dimensions_of_bonding": 3, "is_polar": false, "nearest_neighbours_Å": {"I–I": 2.81, "I–Br": 2.88, "Rb–Br": 3.4}, "neighbours": {"Rb": "1 Br at 3.40 Å and 8 I at 3.67 to 4.45 Å [2 more I at 4.98 to 4.99 Å]", "I1": "1 I at 2.81 Å and 2 Rb at 3.67 and 4.01 Å", "I2": "1 I at 2.81 Å, 1 Br at 2.88 Å (I–I–Br 176°) and 1 Rb at 3.70 Å", "I3": "1 I at 2.82 Å and 2 Rb at 3.70 and 3.92 Å", "I4": "1 I at 2.82 Å, 1 Br at 2.89 Å (I–I–Br 178°) and 3 Rb (1 at 3.76, 1 at 3.87 and 1 at 4.45 Å)", "Br": "2 I at 2.88 and 2.89 Å (99° apart) and 1 Rb at 3.40 Å"}, "lowest_mixture_of_other_formulas": [{"formula": "RbI2Br", "space_group": "Pnma", "share_of_atoms": 0.667, "formation_energy_eV_per_atom": -1.008, "structure_is_by_analogy": true}, {"formula": "I2", "share_of_atoms": 0.333}], "energy_above_that_mixture_meV_per_atom": 67}, "structure": {"cell": {"a": 9.057, "b": 8.662, "c": 8.06, "alpha": 106.45, "beta": 112.71, "gamma": 94.95}, "sites": [["Rb", "2i", 0.287, 0.3166, 0.2128], ["I", "2i", -0.0357, 0.061, 0.7409], ["I", "2i", 0.3143, 0.8894, 0.1955], ["I", "2i", 0.2406, 0.6671, 0.5639], ["I", "2i", 0.315, 0.4102, 0.7099], ["Br", "2i", 0.3869, 0.1393, 0.8483]], "relaxed_in": "r²SCAN+rVV10", "before_relaxation": {"source": "a calculated one from the Alexandria database", "space_group": "P-1", "cell": {"a": 9.254, "b": 9.31, "c": 10.047, "alpha": 109.01, "beta": 116.49, "gamma": 98.12}, "sites": [["Rb", "2i", 0.1942, 0.2879, 0.2469], ["I", "2i", 0.0825, 0.0977, 0.8062], ["I", "2i", 0.2191, 0.8612, 0.1978], ["I", "2i", 0.3423, 0.6778, 0.6226], ["I", "2i", 0.4105, 0.4229, 0.7138], ["Br", "2i", 0.4727, 0.1646, 0.7966]]}}, "notes_on_the_results": {"notes": ["DFT reaches this structure both by itself and after a learned potential has taken the relaxation's first steps. No distortion of lower symmetry was looked for, except any that an order of spins or orbitals brings, so the crystal may be unstable against one.", "The crystal's relaxation moved far from the starting structure.", "The crystal's strongest bonds, judged by their lengths, formed layers before its relaxation, and now form a three-dimensional network. A bond that joins them, Rb–Br, has shortened from 6.02 to 3.40 Å.", "Another structure of this formula, one from Alexandria in space group P-1 too, is level with the crystal, and has nearly the same volume.", "No moments survive from a start with parallel spins.", "The band gap is indirect, from the zone-boundary point k = (0, 0, 0.5) to the zone-boundary point k = (0.5, −0.5, 0). The least direct gap lies at the zone-boundary point k = (0.5, −0.5, 0). Here k is in the reciprocal axes of the conventional cell."], "on_the_method": {"known_error": "On compounds with a large volume per atom in our tests, it missed measured formation enthalpies by 0.06 eV per atom and volumes by 1.7% on average. Its competing phases and elements may have used any of our builds. Put on one zero, their energies agreed within 0.13 meV per atom in nine of ten, but about one magnetic run in fifty ended in another state."}}, "run_times": {"relaxation_and_ground_state": ["The learned potential PET-MAD, first guess at the structure, which DFT may not use (12 atoms): 16 s on 4 vCPUs (Intel Xeon).", "r²SCAN+rVV10 single point, 2 runs (12 atoms, spin-polarised): 12 s (3×3×3 k-mesh) and 17 s (18 k-points) on 16 vCPUs (Intel Xeon).", "r²SCAN+rVV10 single point (12 atoms, 12 k-points): 25 s on 4 vCPUs (Intel Xeon).", "r²SCAN+rVV10 relaxation, 8 runs (12 atoms): from 6 s (3×3×3 k-mesh, 2 steps) to 3.3 min (80 k-points, 26 steps) on 16 vCPUs, summing to 6.3 min.", "r²SCAN+rVV10 single point with band energies, 2 runs (12 atoms, 3×3×3 k-mesh): 23 s (bands at 77 k-points) and 27 s (bands at 60 k-points) on 16 vCPUs (Intel Xeon).", "r²SCAN+rVV10+SOC single point with band energies, 2 runs (12 atoms, 12 k-points): 40 s (bands at 13 k-points) and 41 s (with a search for the band edges over many further k-points) on 16 vCPUs (Intel Xeon).", "Together these used 2.4 vCPU-hours."]}}